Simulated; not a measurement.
{"formula": "Ti2VO2(PO4)2", "space_group": "P2_1/c", "property": "band gap", "method": {"name": "HSE06, without phonons or spin–orbit coupling", "program": "dft", "known_error": "In our tests on seven magnetic oxides of Ti or V, HSE06's gap was 0.9 to 2.2 eV wider than the measured one."}, "notes": ["HSE06 can hold up moments and open a false gap in a compound that is really a metal, as many with one d electron or a mixed valence are.", "The remaining notes are on the crystal's structure and ground state.", "r²SCAN+U can choose the wrong magnetic order, or give one to a crystal that really has none."], "caution": "The crystal's structure or ground state is in some doubt; see the notes after the results.", "structure": {"cell": {"a": 7.377, "b": 7.442, "c": 7.334, "beta": 119.29}, "sites": [["Ti", "4e", 0.2658, 0.2239, 0.7901], ["V", "2a", 0, 0, 0], ["P", "4e", 0.2476, 0.6221, 0.9982], ["O", "4e", 0.0589, 0.7482, 0.909], ["O", "4e", 0.2224, 0.0041, 0.3201], ["O", "4e", 0.2309, 0.1621, 1.0026], ["O", "4e", 0.2598, 0.5101, 0.1786], ["O", "4e", 0.4419, 0.7374, 0.0744]], "relaxed_in": "r²SCAN+U (U = 1.4 eV on Ti and 1 eV on V)", "starting_structure": "a guess, made by putting other elements into another crystal's structure, and relaxing or resizing it with learned potentials"}, "values": {"band_gap_eV": 1.8, "gap_type": "direct", "valence_top_at": "Γ", "conduction_bottom_at": "Γ", "least_direct_gap_eV": 1.8, "sizes_of_the_largest_moments_within_atomic_spheres_μB": {"V": 2.15}}, "ground_state": {"method": "r²SCAN+U", "program": "dft", "energy_above_hull_meV_per_atom": 0, "band_gap_eV": 0.97, "magnetic_order": "antiferromagnetic", "kind_of_order_is_decided_in_this_method": false}, "notes_on_the_results": {"notes": ["The remaining notes are on the crystal's structure and ground state.", "The magnetic order is undecided, since the lowest states are too close to rank with confidence.", "The gap depends on the order: in r²SCAN+U and on the same k-points, another state, with a net moment of 3.0 μB per formula unit, has a gap that is 0.06 eV narrower."]}, "run_times": {"this_property": ["HSE06 single point with band energies (30 atoms, 3×3×3 k-mesh, bands at 7 k-points, spin-polarised): 93 s on 16 vCPUs (AMD EPYC)."]}}